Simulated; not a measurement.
{"formula": "SrCa2MnCl8", "space_group": "P2/m", "property": "electric field gradients and quadrupole couplings", "method": {"name": "r²SCAN+U+rVV10 (U = 1.7 eV on Mn)", "program": "dft", "known_error": "In our tests on 74 crystals, none a known magnet or with a U, 83 quadrupole couplings lay typically 10% from the measured ones, but small ones can be far off, and in four salts with nearly degenerate d orbitals Fe's Mössbauer splittings were mostly 1.6 to 3 times too large."}, "notes": ["The gradients are for atoms at rest. Vzz is the tensor's principal value of largest size. A coupling is the size of eQVzz/h, for the isotope's tabulated quadrupole moment Q (Stone, IAEA, INDC(NDS)-0833, 2021). A site's number counts its element's sites in the structure's order.", "The gradients are those of the magnetic state, whose order, uneven filling of the orbitals or slight distortion can give a site a gradient or an asymmetry that the structure's symmetry forbids. Where it makes a site's atoms differ, the largest is given. An NQR line leaves out the hyperfine field of that order, which would split it.", "The remaining notes are on the crystal's structure and ground state.", "In our tests on five chlorides and bromides, the gap in r²SCAN with a U was up to 1.5 eV too narrow.", "r²SCAN+U+rVV10 can choose the wrong magnetic order, or give one to a crystal that really has none."], "caution": "Some of these results are doubtful; see the notes after them.", "values": {"sites": {"Sr": {"Vzz_1e21_V_per_m2": 4.07, "asymmetry": 0.42, "isotope": "87Sr", "quadrupole_coupling_size_MHz": 30.0, "highest_NQR_line_MHz": 4.92}, "Ca": {"Vzz_1e21_V_per_m2": 0.64, "asymmetry": 0.91, "isotope": "43Ca", "quadrupole_coupling_size_MHz": 0.634, "highest_NQR_line_MHz": 0.124}, "Mn": {"Vzz_1e21_V_per_m2": 1.44, "asymmetry": 0.07, "isotope": "55Mn", "quadrupole_coupling_size_MHz": 11.5, "highest_NQR_line_MHz": 3.43}, "Cl1": {"Vzz_1e21_V_per_m2": -3.08, "asymmetry": 0.27, "Vzz_axis": "at 79° to its shortest bond (to Ca)", "isotope": "35Cl", "quadrupole_coupling_size_MHz": 6.08, "highest_NQR_line_MHz": 3.08}, "Cl2": {"Vzz_1e21_V_per_m2": 6.92, "asymmetry": 0.96, "Vzz_axis": "towards a neighbouring Mn", "isotope": "35Cl", "quadrupole_coupling_size_MHz": 13.7, "highest_NQR_line_MHz": 7.81}, "Cl3": {"Vzz_1e21_V_per_m2": 6.14, "asymmetry": 0.88, "Vzz_axis": "towards a neighbouring Mn", "isotope": "35Cl", "quadrupole_coupling_size_MHz": 12.1, "highest_NQR_line_MHz": 6.79}}}, "structure": {"cell": {"a": 6.139, "b": 8.23, "c": 6.409, "beta": 90.35}, "sites": [["Sr", "1a", 0, 0, 0], ["Ca", "2l", 0.5, 0.2607, 0.5], ["Mn", "1b", 0, 0.5, 0], ["Cl", "2m", 0.2676, 0, 0.6405], ["Cl", "2n", 0.2499, 0.5, 0.6726], ["Cl", "4o", 0.236, 0.2769, 0.156]], "relaxed_in": "r²SCAN+U+rVV10 (U = 1.7 eV on Mn)", "starting_structure": "a calculated one from the Alexandria database"}, "ground_state": {"method": "r²SCAN+U+rVV10", "program": "dft", "energy_above_hull_meV_per_atom": 39, "magnetic_order": "ferromagnetic", "kind_of_order_is_decided_in_this_method": false}, "notes_on_the_results": {"notes": ["By Löwdin's projections, Cl1's p orbital along the axis of Vzz holds 1.88 electrons, and the two across it 1.83 each on average; Cl2's p orbital along the axis of Vzz holds 1.81 electrons, and the two across it 1.89 each on average; Cl3's p orbital along the axis of Vzz holds 1.81 electrons, and the two across it 1.88 each on average. These counts move charge from anions to cations, so they compare only between sites with like neighbours, and to about 0.03 electron. In our tests an imbalance of under 0.2 electron followed the gradient poorly.", "Where the asymmetry is near 1, Vzz's sign and axis say little.", "The remaining notes are on the crystal's structure and ground state.", "The magnetic order is undecided, since the lowest states are too close to rank with confidence.", "The gap depends on the order: in r²SCAN+U+rVV10 and on the same k-points, another state, with opposed spins and no net moment, has a gap that is 0.13 eV wider."]}, "run_times": {"this_property": ["r²SCAN+U+rVV10 single point with electric field gradients (12 atoms, 108 k-points, spin-polarised): 24 s on 16 vCPUs (Intel Xeon).", "r²SCAN+U+rVV10 single point (12 atoms, 108 k-points, spin-polarised): 35 s on 16 vCPUs (Intel Xeon).", "Together these used 16 vCPU-minutes."]}}